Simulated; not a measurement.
{"material": "C2/m CuAl(11-2) on Immm Nb₃B₄(001)", "family": "joints between two conductors", "design": {"substrate": "Nb3B4", "film": "CuAl", "fit": 1}, "method": "One abrupt interface between two stoichiometric slabs in vacuum, at 0 K, with the film strained to the substrate. Each crystal was relaxed beforehand in r²SCAN+rVV10 in VASP. The learned potential PET-MAD ranked its faces and endings, and with D3 chose the arrangement, and but for a ferromagnet set the film's thinning and inner displacements and each slab's far face, which DFT holds as they are. r²SCAN+rVV10 in our DFT code (PAW, 480 eV, dipole correction) relaxed up to 6 Å on each side of the interface, and the same atoms of each slab alone, for up to three pairs of endings. The values are those of the pair with the highest work of separation less what its two cuts cost in the potential.", "check_against_measurements": {"summary": "The works were compared with published values for 30 pairs. The 6 pairs of solid elements, whose values rest on estimated surface energies, were 0.27 J/m² off (root mean square), but the 24 of a metal on a carbide, nitride or boride, mostly measured as liquid drops and then raised by 28% (the median by which the solid metals' calculated surface energies exceed their liquids' measured surface tensions), were 1.3 J/m² too high on average, and their differences hardly beat predicting none (1.15 against 1.26 J/m²). The work functions of 41 faces, nearly all of elements, were 0.31 eV off, and 0.11 eV too low on average. Works between other compounds, and the distance, are unchecked. About a fifth of the library was added after this comparison: most of its magnets, ordered alloys and semimetals, every crystal of over 24 atoms, and those with Pr, Nd or a noble gas.", "properties": {"work of separation": {"bar": "missed, with an error in a change of 1.18 J/m², against a bar of 0.45 and 1.44 for predicting no change", "least_change_taken_as_resolved": "1.45 J/m²"}, "contact potential": {"bar": "missed, with an error in a change of 0.41 eV, against a bar of 0.30 and 0.82 for predicting no change", "least_change_taken_as_resolved": "0.45 eV"}}}, "known_limit": "Where a line on other endings gives only their values, their warnings weren't printed. Such an ending may have a field, charge in its bands, next to no gap or rearranged atoms, as about half of those in a test of junctions did.", "warnings": ["Nothing tests whether the two crystals would react, or whether this interface could be grown. Other faces, endings or oxygen contents can give very different values."], "caution": "Some of these results are doubtful; see the notes after them.", "substrate": {"formula": "Nb3B4", "space_group": "Immm", "lattice_lengths_A": [3.141, 3.298, 14.069], "face": "(001)", "cells_in_the_ending": 1, "outer_planes_before_relaxing": "Nb, B at 0.7 Å, B at 1.7 Å, Nb at 2.6 Å", "bare_work_function_eV": 4.07}, "film": {"formula": "CuAl", "space_group": "C2/m", "lattice_lengths_A": [11.932, 4.062, 6.834], "face": "(11-2)", "cells_in_the_ending": 1, "outer_planes_before_relaxing": "Cu, CuAl at 0.6 Å, CuAl₂ at 1.1 Å, CuAl at 1.5 Å", "bare_work_function_eV": 4.36}, "fit": "2 cells of CuAl(11-2) on 10 of Nb₃B₄(001), with [1-10] along [100], in 103.6 Å² and 240 atoms; the film is strained by −0.3% and −3.4% in the plane and +1.5% along its normal", "values": {"work_of_separation_J_per_m2": 3.71, "shortest_distance_across_A": 2.14, "contact_potential_eV": 0.29}, "standard_errors": {"work_of_separation_J_per_m2": 0.05, "contact_potential_eV": 0.04, "shortest_distance_across_A": 0.08}, "definitions": {"work_of_separation_J_per_m2": "The energy to part the interface into two relaxed slabs, with the film still strained.", "shortest_distance_across_A": "The shortest distance between an atom of the substrate and one of the film.", "contact_potential_eV": "The film's work function less the substrate's, on the bare faces that join.", "standard_errors": "Rough allowances for tied endings, a field in a slab or charge in r²SCAN's bands. They aren't statistical, and leave out the method's own error."}, "search": ["the learned potential PET-MAD, with D3's dispersion, relaxed 30 placings of 3 pairs of endings, and has a work of separation of 3.88 J/m² for this one", "Nb₃B₄ ends, before relaxing and in one cell of its face, in Nb, B at 0.7 Å, B at 1.7 Å, Nb at 2.6 Å", "CuAl ends, before relaxing and in one cell of its face, in Cu, CuAl at 0.6 Å, CuAl₂ at 1.1 Å, CuAl at 1.5 Å"], "other_endings": ["in the same DFT with CuAl ending in CuAl, CuAl₂ at 0.6 Å, CuAl at 0.9 Å, CuAl at 1.4 Å, which ranks 0.11 J/m² behind: contact potential +0.37 eV and work of separation 3.60 J/m²", "in the same DFT with CuAl ending in Cu, Cu at 0.6 Å, CuAl at 1.1 Å, CuAl₂ at 1.7 Å, which ranks 0.19 J/m² behind: contact potential +0.17 eV and work of separation 3.68 J/m²", "another pair of endings ties with the first, in this ranking or in the potential's alone, so its values could have come first"], "bonding": "shortest distance across 2.14 Å (Cu–B, the film's atom first); contacts within 1.17 times their covalent radii and 0.7 Å of both atoms' shortest: Cu–B 2.9 per nm² at 2.14–2.36 Å, Cu–Nb 22.2 per nm² at 2.55–3.33 Å, Al–Nb 22.2 per nm² at 2.68–3.31 Å", "structure": {"cell_A": [[6.282, 0.0, 0.0], [0.0, 16.491, 0.0], [0.0, 0.0, 40.32]], "symbols": "Nb B B Nb B B Nb Nb B B Nb B B Nb Nb B B Nb B B Nb Nb B B Nb B B Nb Nb B B Nb B B Nb Nb B B Nb B B Nb Nb B B Nb B B Nb Nb B B Nb B B Nb Nb B B Nb B B Nb Nb B B Nb B B Nb Nb B B Nb B B Nb Nb B B Nb B B Nb Nb B B Nb B B Nb Nb B B Nb B B Nb Nb B B Nb B B Nb Nb B B Nb B B Nb Nb B B Nb B B Nb Nb B B Nb B B Nb Nb B B Nb B B Nb Nb B B Nb B B Nb Cu Al Al Cu Al Cu Al Al Cu Cu Cu Al Al Cu Al Cu Al Al Cu Cu Cu Al Al Cu Al Cu Al Al Cu Cu Cu Al Al Cu Al Cu Al Al Cu Cu Cu Al Al Cu Al Cu Al Al Cu Cu Cu Al Al Cu Al Cu Al Al Cu Cu Cu Al Al Cu Al Cu Al Al Cu Cu Cu Al Al Cu Al Cu Al Al Cu Cu Cu Al Al Cu Al Cu Al Al Cu Cu Cu Al Al Cu Al Cu Al Al Cu Cu", "substrate_atoms": 140, "positions_from_the_learned_potential_A": [[6.28, 1.65, 7.41], [1.57, 3.29, 8.12], [6.28, 3.3, 9.06], [1.57, 1.65, 9.96], [3.14, 3.3, 10.86], [1.57, 0.0, 11.81], [3.14, 1.65, 12.54], [1.57, 3.3, 14.37], [0.0, 1.65, 15.1], [1.57, 1.65, 16.06], [0.01, 0.0, 16.98], [1.56, 1.65, 17.89], [3.13, 1.64, 18.72], [1.67, 0.0, 19.62], [6.28, 4.95, 7.41], [1.57, 6.59, 8.12], [6.28, 6.59, 9.06], [1.57, 4.95, 9.96], [3.14, 6.6, 10.86], [1.57, 3.3, 11.81], [3.14, 4.95, 12.54], [1.57, 6.6, 14.37], [6.28, 4.95, 15.11], [1.56, 4.95, 16.06], [0.0, 3.29, 16.98], [1.56, 4.95, 17.89], [3.13, 4.94, 18.73], [1.58, 3.29, 19.61], [6.28, 8.24, 7.41], [1.57, 9.89, 8.12], [6.28, 9.89, 9.06], [1.57, 8.24, 9.96], [3.14, 9.89, 10.86], [1.57, 6.6, 11.81], [3.14, 8.25, 12.54], [1.57, 9.89, 14.37], [0.0, 8.24, 15.11], [1.57, 8.25, 16.07], [0.0, 6.6, 16.98], [1.57, 8.23, 17.89], [3.14, 8.27, 18.79], [1.65, 6.59, 19.65], [6.28, 11.54, 7.41], [1.57, 13.19, 8.12], [6.28, 13.19, 9.06], [1.57, 11.54, 9.96], [3.14, 13.19, 10.86], [1.57, 9.9, 11.81], [3.14, 11.54, 12.54], [1.57, 13.19, 14.37], [0.0, 11.54, 15.1], [1.57, 11.54, 16.05], [0.01, 9.89, 16.97], [1.58, 11.55, 17.86], [3.14, 11.56, 18.79], [1.57, 9.91, 19.55], [6.28, 14.84, 7.41], [1.57, 16.49, 8.12], [6.28, 16.49, 9.06], [1.57, 14.84, 9.96], [3.14, 16.49, 10.86], [1.57, 13.19, 11.81], [3.14, 14.84, 12.54], [1.57, 16.49, 14.37], [0.0, 14.84, 15.1], [1.57, 14.84, 16.05], [0.01, 13.2, 16.95], [1.58, 14.86, 17.87], [3.16, 14.83, 18.77], [1.59, 13.2, 19.53], [3.14, 1.65, 7.41], [4.71, 3.29, 8.12], [3.14, 3.3, 9.06], [4.71, 1.65, 9.96], [6.28, 3.3, 10.86], [4.71, 0.0, 11.81], [0.0, 1.65, 12.54], [4.71, 3.3, 14.37], [3.14, 1.65, 15.1], [4.71, 1.65, 16.05], [3.14, 16.48, 16.95], [4.72, 1.64, 17.83], [0.01, 1.64, 18.83], [4.7, 0.0, 19.48], [3.14, 4.95, 7.41], [4.71, 6.59, 8.12], [3.14, 6.59, 9.06], [4.71, 4.95, 9.96], [6.28, 6.6, 10.86], [4.71, 3.3, 11.81], [0.0, 4.95, 12.54], [4.71, 6.6, 14.37], [3.14, 4.95, 15.11], [4.71, 4.94, 16.06], [3.12, 3.29, 16.95], [4.7, 4.93, 17.86], [6.26, 4.94, 18.79], [4.64, 3.23, 19.5], [3.14, 8.24, 7.41], [4.71, 9.89, 8.12], [3.14, 9.89, 9.06], [4.71, 8.24, 9.96], [6.28, 9.89, 10.86], [4.71, 6.6, 11.81], [0.0, 8.25, 12.54], [4.71, 9.89, 14.37], [3.14, 8.25, 15.11], [4.71, 8.25, 16.05], [3.13, 6.6, 16.96], [4.71, 8.27, 17.85], [0.02, 8.25, 18.82], [4.68, 6.63, 19.47], [3.14, 11.54, 7.41], [4.71, 13.19, 8.12], [3.14, 13.19, 9.06], [4.71, 11.54, 9.96], [6.28, 13.19, 10.86], [4.71, 9.9, 11.81], [0.0, 11.54, 12.54], [4.71, 13.19, 14.37], [3.14, 11.54, 15.1], [4.71, 11.54, 16.05], [3.14, 9.9, 16.97], [4.71, 11.55, 17.84], [0.01, 11.56, 18.78], [4.72, 9.93, 19.52], [3.14, 14.84, 7.41], [4.71, 16.49, 8.12], [3.14, 16.49, 9.06], [4.71, 14.84, 9.96], [6.28, 16.49, 10.86], [4.71, 13.19, 11.81], [0.0, 14.84, 12.54], [4.71, 16.49, 14.37], [3.14, 14.84, 15.1], [4.72, 14.84, 16.05], [3.14, 13.2, 16.96], [4.72, 14.83, 17.84], [0.02, 14.85, 18.79], [4.74, 13.17, 19.5], [1.45, 14.75, 32.91], [0.86, 8.79, 32.57], [1.34, 12.42, 32.55], [2.83, 10.33, 32.41], [3.36, 7.84, 32.55], [3.53, 13.65, 32.15], [4.92, 11.68, 32.06], [5.67, 14.83, 31.73], [4.95, 9.24, 31.55], [0.65, 10.65, 31.05], [2.69, 11.92, 30.44], [1.94, 14.43, 30.41], [2.69, 9.47, 30.1], [4.1, 15.71, 29.94], [4.48, 13.28, 29.78], [4.88, 10.86, 29.56], [0.0, 8.8, 29.51], [0.74, 12.21, 29.07], [6.24, 14.64, 29.01], [1.99, 7.76, 28.47], [4.0, 9.1, 27.94], [3.22, 11.55, 27.92], [4.0, 14.92, 27.52], [5.36, 12.87, 27.38], [5.78, 10.46, 27.22], [6.19, 8.04, 27.06], [1.28, 14.24, 26.92], [2.05, 9.36, 26.52], [1.28, 11.81, 26.5], [3.25, 13.13, 25.95], [5.2, 14.46, 25.36], [4.63, 8.9, 25.3], [5.19, 11.96, 25.0], [0.49, 10.19, 24.75], [0.77, 7.78, 24.67], [1.0, 13.38, 24.58], [2.6, 11.54, 24.07], [3.11, 14.75, 23.99], [2.71, 9.05, 23.98], [4.76, 10.42, 22.94], [6.22, 11.58, 21.08], [4.99, 13.19, 22.61], [6.09, 8.29, 21.2], [1.6, 15.99, 22.23], [1.43, 13.39, 22.24], [1.24, 9.98, 22.35], [3.29, 8.61, 21.37], [3.14, 11.51, 21.21], [3.39, 14.55, 21.25], [6.06, 14.91, 21.09], [1.45, 6.5, 32.91], [0.86, 0.54, 32.57], [1.34, 4.17, 32.55], [2.83, 2.08, 32.41], [3.36, 16.09, 32.55], [3.53, 5.4, 32.15], [4.92, 3.43, 32.06], [5.67, 6.58, 31.73], [4.95, 1.0, 31.55], [0.65, 2.4, 31.05], [2.69, 3.68, 30.44], [1.94, 6.18, 30.41], [2.69, 1.22, 30.1], [4.1, 7.46, 29.94], [4.48, 5.04, 29.78], [4.88, 2.61, 29.56], [0.0, 0.56, 29.51], [0.74, 3.96, 29.07], [6.24, 6.4, 29.01], [1.99, 16.01, 28.47], [4.0, 0.86, 27.94], [3.22, 3.31, 27.92], [4.0, 6.68, 27.52], [5.36, 4.63, 27.38], [5.78, 2.21, 27.22], [6.19, 16.29, 27.06], [1.28, 5.99, 26.92], [2.05, 1.12, 26.52], [1.28, 3.57, 26.5], [3.29, 4.91, 25.98], [5.34, 6.31, 25.48], [4.5, 0.4, 25.42], [5.28, 3.86, 24.97], [0.4, 1.79, 24.89], [0.54, 15.87, 24.39], [1.2, 5.23, 24.53], [2.56, 3.18, 24.32], [3.31, 6.63, 24.19], [2.56, 0.75, 24.08], [4.66, 1.95, 23.52], [0.3, 3.38, 22.9], [5.78, 6.07, 23.04], [6.27, 1.44, 21.34], [1.6, 7.29, 22.47], [1.9, 4.87, 22.04], [2.37, 2.2, 21.95], [3.92, 0.24, 22.01], [4.27, 3.85, 22.12], [3.79, 6.26, 21.82], [6.08, 4.95, 20.92]], "relaxed_positions_A": [[6.28, 1.65, 7.41], [1.57, 3.29, 8.12], [6.28, 3.3, 9.06], [1.57, 1.65, 9.96], [3.14, 3.3, 10.86], [1.57, 0.0, 11.81], [3.14, 1.65, 12.54], [1.57, 3.3, 14.37], [0.0, 1.65, 15.12], [1.56, 1.65, 16.07], [0.02, 0.0, 16.99], [1.56, 1.65, 17.92], [3.12, 1.63, 18.77], [1.65, 0.01, 19.65], [6.28, 4.95, 7.41], [1.57, 6.59, 8.12], [6.28, 6.59, 9.06], [1.57, 4.95, 9.96], [3.14, 6.6, 10.86], [1.57, 3.3, 11.81], [3.14, 4.95, 12.54], [1.57, 6.6, 14.37], [6.28, 4.95, 15.12], [1.56, 4.95, 16.08], [-0.0, 3.3, 16.98], [1.55, 4.94, 17.93], [3.12, 4.93, 18.79], [1.57, 3.28, 19.65], [6.28, 8.24, 7.41], [1.57, 9.89, 8.12], [6.28, 9.89, 9.06], [1.57, 8.24, 9.96], [3.14, 9.89, 10.86], [1.57, 6.6, 11.81], [3.14, 8.25, 12.54], [1.57, 9.89, 14.37], [0.0, 8.25, 15.12], [1.57, 8.24, 16.08], [0.0, 6.59, 16.99], [1.57, 8.24, 17.93], [3.13, 8.27, 18.81], [1.62, 6.6, 19.68], [6.28, 11.54, 7.41], [1.57, 13.19, 8.12], [6.28, 13.19, 9.06], [1.57, 11.54, 9.96], [3.14, 13.19, 10.86], [1.57, 9.9, 11.81], [3.14, 11.54, 12.54], [1.57, 13.19, 14.37], [0.0, 11.54, 15.12], [1.57, 11.54, 16.07], [0.01, 9.89, 16.98], [1.58, 11.55, 17.91], [3.14, 11.55, 18.81], [1.56, 9.9, 19.6], [6.28, 14.84, 7.41], [1.57, 16.49, 8.12], [6.28, 16.49, 9.06], [1.57, 14.84, 9.96], [3.14, 16.49, 10.86], [1.57, 13.19, 11.81], [3.14, 14.84, 12.54], [1.57, 16.49, 14.37], [0.0, 14.84, 15.12], [1.57, 14.84, 16.07], [0.01, 13.2, 16.97], [1.58, 14.85, 17.91], [3.15, 14.83, 18.8], [1.59, 13.2, 19.6], [3.14, 1.65, 7.41], [4.71, 3.29, 8.12], [3.14, 3.3, 9.06], [4.71, 1.65, 9.96], [6.28, 3.3, 10.86], [4.71, 0.0, 11.81], [0.0, 1.65, 12.54], [4.71, 3.3, 14.37], [3.14, 1.65, 15.11], [4.71, 1.65, 16.07], [3.14, 16.48, 16.96], [4.71, 1.64, 17.87], [0.01, 1.64, 18.84], [4.71, -0.01, 19.5], [3.14, 4.95, 7.41], [4.71, 6.59, 8.12], [3.14, 6.59, 9.06], [4.71, 4.95, 9.96], [6.28, 6.6, 10.86], [4.71, 3.3, 11.81], [0.0, 4.95, 12.54], [4.71, 6.6, 14.37], [3.14, 4.95, 15.12], [4.71, 4.94, 16.07], [3.12, 3.3, 16.97], [4.69, 4.92, 17.9], [6.26, 4.94, 18.82], [4.64, 3.22, 19.54], [3.14, 8.24, 7.41], [4.71, 9.89, 8.12], [3.14, 9.89, 9.06], [4.71, 8.24, 9.96], [6.28, 9.89, 10.86], [4.71, 6.6, 11.81], [0.0, 8.25, 12.54], [4.71, 9.89, 14.37], [3.14, 8.25, 15.12], [4.71, 8.25, 16.07], [3.13, 6.6, 16.98], [4.71, 8.27, 17.88], [0.01, 8.24, 18.84], [4.67, 6.63, 19.49], [3.14, 11.54, 7.41], [4.71, 13.19, 8.12], [3.14, 13.19, 9.06], [4.71, 11.54, 9.96], [6.28, 13.19, 10.86], [4.71, 9.9, 11.81], [0.0, 11.54, 12.54], [4.71, 13.19, 14.37], [3.14, 11.54, 15.12], [4.72, 11.54, 16.07], [3.14, 9.9, 16.98], [4.72, 11.55, 17.88], [0.02, 11.55, 18.82], [4.72, 9.93, 19.55], [3.14, 14.84, 7.41], [4.71, 16.49, 8.12], [3.14, 16.49, 9.06], [4.71, 14.84, 9.96], [6.28, 16.49, 10.86], [4.71, 13.19, 11.81], [0.0, 14.84, 12.54], [4.71, 16.49, 14.37], [3.14, 14.84, 15.11], [4.72, 14.84, 16.07], [3.14, 13.19, 16.98], [4.72, 14.83, 17.88], [0.03, 14.85, 18.82], [4.74, 13.18, 19.53], [1.45, 14.76, 33.01], [0.85, 8.79, 32.67], [1.33, 12.43, 32.65], [2.82, 10.34, 32.51], [3.35, 7.85, 32.65], [3.52, 13.66, 32.25], [4.92, 11.69, 32.16], [5.67, 14.84, 31.83], [4.94, 9.25, 31.65], [0.64, 10.66, 31.15], [2.69, 11.93, 30.54], [1.93, 14.44, 30.51], [2.68, 9.48, 30.2], [4.09, 15.72, 30.04], [4.48, 13.29, 29.88], [4.87, 10.87, 29.66], [-0.0, 8.81, 29.61], [0.74, 12.22, 29.17], [6.23, 14.65, 29.11], [1.98, 7.77, 28.57], [4.0, 9.11, 28.04], [3.21, 11.56, 28.02], [3.99, 14.93, 27.62], [5.36, 12.88, 27.48], [5.77, 10.47, 27.32], [6.19, 8.05, 27.16], [1.27, 14.25, 27.02], [2.05, 9.37, 26.62], [1.27, 11.82, 26.6], [3.25, 13.14, 26.06], [5.21, 14.48, 25.45], [4.62, 8.92, 25.39], [5.2, 11.98, 25.11], [0.49, 10.21, 24.8], [0.77, 7.79, 24.72], [1.04, 13.39, 24.68], [2.61, 11.54, 24.17], [3.12, 14.79, 24.09], [2.72, 9.06, 24.05], [4.76, 10.5, 23.06], [6.18, 11.58, 21.18], [5.01, 13.23, 22.73], [6.06, 8.27, 21.25], [1.61, 16.03, 22.26], [1.46, 13.42, 22.33], [1.21, 9.97, 22.4], [3.33, 8.66, 21.47], [3.16, 11.51, 21.29], [3.42, 14.58, 21.31], [6.06, 14.94, 21.16], [1.45, 6.51, 33.01], [0.85, 0.55, 32.67], [1.33, 4.18, 32.65], [2.82, 2.09, 32.51], [3.35, 16.1, 32.65], [3.52, 5.41, 32.25], [4.92, 3.44, 32.16], [5.67, 6.59, 31.83], [4.94, 1.01, 31.65], [0.64, 2.41, 31.15], [2.69, 3.69, 30.54], [1.93, 6.19, 30.51], [2.68, 1.23, 30.2], [4.09, 7.47, 30.04], [4.48, 5.05, 29.88], [4.87, 2.62, 29.66], [-0.0, 0.56, 29.61], [0.74, 3.97, 29.17], [6.23, 6.4, 29.11], [1.98, 16.01, 28.57], [4.0, 0.87, 28.04], [3.21, 3.32, 28.02], [3.99, 6.69, 27.62], [5.36, 4.63, 27.48], [5.77, 2.22, 27.32], [6.19, 16.3, 27.16], [1.27, 6.0, 27.02], [2.05, 1.12, 26.62], [1.27, 3.58, 26.6], [3.28, 4.92, 26.07], [5.32, 6.33, 25.55], [4.5, 0.42, 25.49], [5.26, 3.88, 25.06], [0.37, 1.8, 24.95], [0.57, 15.86, 24.47], [1.18, 5.25, 24.65], [2.54, 3.2, 24.41], [3.3, 6.63, 24.24], [2.54, 0.77, 24.15], [4.62, 2.0, 23.6], [0.27, 3.42, 22.97], [5.79, 6.08, 23.08], [6.25, 1.46, 21.4], [1.61, 7.35, 22.49], [1.89, 4.89, 22.09], [2.32, 2.23, 22.03], [3.92, 0.31, 22.05], [4.25, 3.87, 22.16], [3.78, 6.28, 21.85], [6.06, 4.93, 20.95]], "largest_force_eV_per_A": 0.026}, "notes_on_the_results": {"warnings": ["The interface has rearranged, moving an atom of Cu in CuAl by 2.7 Å. The work includes that, and another search could end elsewhere."]}, "run_times": ["structure search with the learned potential PET-MAD and D3 (240 atoms): 534 s on 16 vCPUs (AMD EPYC).", "r²SCAN+rVV10 relaxation of a slab in our DFT code, 7 runs (100 to 240 atoms): 199 to 1,224 s each on 16 vCPUs (AMD EPYC, Intel Xeon).", "r²SCAN+rVV10 single point of a slab in our DFT code, 7 runs (100 to 240 atoms): 80 to 528 s each on 16 vCPUs (AMD EPYC)."]}